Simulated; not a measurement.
{"formula": "Sr2CuFeO3S", "space_group": "P4/nmm", "property": "vacancy", "of": {"defect": "Sr vacancy", "site": ["Sr", "2c", 0.25, 0.25, 0.4118], "charge": 0}, "method": {"name": "r²SCAN supercell, relaxed in a fixed cell", "program": "dft", "known_error": "In 25 pure metals the vacancy's energy was 0.3 eV from the measured one on average and up to 1.1 eV off, and five vacancies other than O's in compounds with a gap were 0.2 to 1.1 eV too low; no alloy or metallic compound was checked, and of magnetic compounds only two oxides, whose O vacancies were 0.3 and 0.9 eV too high."}, "notes": ["It is in an antiferromagnetic supercell of 128 atoms that repeats every 11.0 Å.", "In the compound the chemical potential of Sr is at most its element's, and wherever it is lower, the vacancy costs less by as much.", "Only the neutral defect was calculated, though in a crystal with a gap a charged one may cost less.", "An element's sites are numbered in the order in which the structure lists them.", "The remaining notes are on the crystal's structure and ground state.", "r²SCAN can choose the wrong magnetic order, or give one to a crystal that really has none."], "caution": "Some of these results are doubtful; see the notes after them.", "structure": {"origin_choice": 2, "cell": {"a": 3.883, "c": 15.69}, "sites": [["Sr", "2c", 0.25, 0.25, 0.1842], ["Sr", "2c", 0.25, 0.25, 0.4118], ["Cu", "2a", 0.75, 0.25, 0], ["Fe", "2c", 0.25, 0.25, 0.6897], ["O", "2c", 0.25, 0.25, 0.5687], ["O", "4f", 0.75, 0.25, 0.2884], ["S", "2c", 0.25, 0.25, 0.9102]], "relaxed_in": "r²SCAN", "starting_structure": "a calculated one from the Materials Project"}, "values": {"formation_energy_with_its_atom_put_in_its_element_eV": 4.68, "the_same_with_no_atom_moved_eV": 6.53, "element_as": "fcc Sr (space group Fm-3m, ferromagnetic in r²SCAN, unlike the real metal; the moments lower that metal by about 8 meV per Sr atom)", "change_of_net_moment_muB": 0.0}, "ground_state": {"method": "r²SCAN", "program": "dft", "energy_above_hull_meV_per_atom": 0, "magnetic_order": "antiferromagnetic"}, "notes_on_the_results": {"notes": ["Of the sites that DFT relaxed, the cheapest is Sr2. In the unrelaxed cell, electrons or holes crowd the bands, for which our own rough estimate has taken 1.38 eV off. Without such corrections, relaxing gains 2.19 eV.", "Relaxing moves the nearest atoms: 9 O by 0.06 to 0.21 Å outwards.", "The crystal's gap in r²SCAN is 0.99 eV, and the vacancy leaves 2.0 holes in the valence band or near it. Electrons or holes crowd the band of so small a cell, and an estimate of that, 1.07 eV, has been taken off the energy. Even so, the vacancy's energy can lie 0.5 eV from a lone one's.", "Many real oxides, nitrides and halides trap a hole on one or two anions beside a cation's vacancy, and a functional without exact exchange tends to spread it. So such a vacancy's empty levels may lie much deeper in the gap, and nothing here shows that it is a shallow acceptor.", "A learned potential (PET-OMat) gave DFT its first guesses, and found no other low minimum by pushing the atoms around this vacancy. Eight further starting structures for DFT had a new bond between two of the vacancy's anions. Those gave no clearly lower form. Also relaxed: Sr1, 0.42 eV higher, but 0.07 eV lower without our estimates for crowded bands (its largest move is O's 0.20 Å); Sr2 from a starting structure with bonded anions, 4.72 eV higher (its largest move is O's 2.39 Å and its shortest new contact is O–O at 1.49 Å).", "The remaining notes are on the crystal's structure and ground state.", "Without a U, the gap in r²SCAN of a compound with moments on an open d shell can be several times too narrow."]}, "run_times": {"this_property": ["The learned potential PET-OMat, relaxations of a supercell with a vacancy (127 atoms, 2 defect positions): 2.4 min on 16 vCPUs (AMD EPYC).", "r²SCAN relaxation in a fixed cell, 11 runs (8 k-points, spin-polarised): from 2.6 min (127 atoms, 5 steps) to 21 min (127 atoms, 8 steps) on 16 vCPUs (AMD EPYC), summing to 89 min.", "r²SCAN single point, 13 runs (127 atoms, spin-polarised): from 73 s (8 k-points) to 7.5 min (36 k-points) on 16 vCPUs (AMD EPYC), summing to 42 min.", "r²SCAN single point, 2 runs (32 atoms, spin-polarised): 54 s (32 k-points) and 6.7 min (144 k-points) on 4 vCPUs.", "Together these used 36 vCPU-hours.", "Its runs, timed or not, include those on the perfect crystal, but not any shared ones behind its element's energy."]}}